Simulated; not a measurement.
{"formula": "Sr2TiO3F2", "space_group": "P4/nmm", "property": "point defect", "of": {"defect": "F on O's site", "site": ["O", "4f", 0.75, 0.25, 0.2948]}, "method": {"name": "DD-RSH-CAM supercell at one k-point, with the atoms held where r²SCAN left them after a search in PBEsol, and corrected for its size", "program": "VASP 6.6.1, with our DFT code for the band gap and the permittivities, and pydefect 0.10.1 for the correction"}, "notes": ["VASP then ran DD-RSH-CAM on three of the defect's structures and on the perfect cell, with the atoms held. Those are the states that were stable in r²SCAN or might become so, and the hybrid hasn't tested any other charge. The valence-band top is the perfect cell's highest level, moved by r²SCAN's step from its k-point to the true top, and the gap of 6.1 eV is DD-RSH-CAM's by our DFT code. DD-RSH-CAM's share of exact exchange falls from 100% at short range to 29% at long range, which is the inverse of the crystal's electronic permittivity, and is half way between at 0.3 Å. Where a band edge is made of d levels whose shell isn't full, DD-RSH-CAM's gap can be far too wide: by 1 to 3 eV in the monoxides from MnO to NiO (Liu et al., 2020, J. Phys.: Condens. Matter 32, 015502). In our tests it is 0.7 eV too wide in TiO₂, whose shell is empty, and in LiCoO₂, whose cobalt has no moment, it is 6.5 eV where HSE06 gives 4.2.", "Only the nearest neighbours are listed, so longer bonds may be left out.", "The remaining notes are on the crystal's structure and ground state.", "The gap in r²SCAN is typically 20 to 30% too narrow, by our tests."], "caution": "Some of these results are doubtful; see the notes after them.", "structure": {"origin_choice": 2, "cell": {"a": 3.778, "c": 15.694}, "sites": [["Sr", "2c", 0.25, 0.25, 0.0967], ["Sr", "2c", 0.25, 0.25, 0.3966], ["Ti", "2c", 0.25, 0.25, 0.7372], ["O", "2c", 0.25, 0.25, 0.8484], ["O", "4f", 0.75, 0.25, 0.2948], ["F", "2a", 0.75, 0.25, 0], ["F", "2c", 0.25, 0.25, 0.5566]], "relaxed_in": "r²SCAN", "starting_structure": "a calculated one from the Materials Cloud three-dimensional crystals database, as copied in the data set Massive Atomic Diversity"}, "values": {"host_band_gap_eV": 6.15, "stable_charges": [1, 0], "further_charges_may_be_stable": true, "transition_levels": [{"charges": "+1/0", "above_valence_band_eV": 4.66, "below_conduction_band_eV": 1.49}]}, "ground_state": {"method": "r²SCAN", "program": "our DFT code", "energy_above_hull_meV_per_atom": 75, "magnetic_order": "none"}, "notes_on_the_results": {"notes": ["Charges from +1 to −1 were calculated, in a supercell of 128 atoms whose images lie 10.7 Å apart. There, at one mean-value k-point, away from Γ, VASP relaxed ten defect structures with PBEsol, and then, with r²SCAN, the best at each charge that the defect held. A relaxation stops, often at its first step in the second functional, once it is predicted to gain under 4 meV more in the first or 8 meV in the second, and that gain is counted. One that runs out of steps may have up to 50 meV left. The size correction (after Kumagai and Oba) uses a static permittivity of 10 to 22 by axis. Of two sites it is on the one that is lowest at a charge of +1, by 0.32 eV in PBEsol. Its other charges were started only there, and on another site its levels may differ.", "As the Fermi level rises through the gap, the defect's charge goes from +1 to 0. (+1/0) lies 4.66 eV above the valence-band top and 1.49 eV below the conduction-band bottom. No negative state was found to be stable in the gap (but no starting structure put a second electron into the first one's distortion).", "Counting from the valence-band top, the study from r²SCAN's energies, in HSE06's gap of 4.0 eV, has (+1/0) at 3.26 eV. That puts (+1/0) 0.70 eV below HSE06's conduction-band bottom. That study's energy at a charge of 0 isn't plain r²SCAN's, whose self-interaction tends to spread a carrier. The trapped electron's energy is taken from its orbital, as calculated in the same structure without that carrier.", "At a charge of +1, it has 2 Ti at 2.10 Å and 2 Sr at 2.52 Å, where O had 2 Ti at 1.95 Å and 2 Sr at 2.47 Å. At a charge of 0, with one unpaired electron and 90% of the atoms' spin on one Ti, it has 2 Ti at 2.09 Å and 2 Sr at 2.49 Å, where O had 2 Ti at 1.95 Å and 2 Sr at 2.47 Å.", "At a charge of 0, DD-RSH-CAM leaves a force of 1.5 eV/Å, net of any in the perfect cell, on an atom, so that state might gain up to some tenths of an eV by relaxing. With self-interaction taken out, the study in r²SCAN traps an electron 0.70 eV from the conduction-band bottom, at a charge of 0. Methods can differ by half an eV or more on such a carrier, even on one structure.", "At a charge of −1 the extra electrons spread widely from each of the search's usual starting structures that settled in PBEsol, whose conduction band lies too low. So three distorted starting structures were relaxed again at a k-point where that band lies 0.53 eV higher. None gave a settled structure with those electrons localised in the gap. A DX centre isn't ruled out."], "on_the_method": {"known_error": "This sort of defect wasn't checked systematically, but donors' levels deeper than 0.1 eV were 0.4 eV from measured ones on average, and anion vacancies' 0.2 eV."}}, "run_times": {"this_property": ["Our DFT code, r²SCAN DFPT permittivity and Born charges with their ground state (16 atoms, 36 k-points, further k-points of its own for the field's response): 13 s on 16 vCPUs (AMD EPYC).", "Our DFT code, RPA@r²SCAN dielectric matrix at one q-point with its ground state (16 atoms, 4 k-points, 934 empty bands, 150 eV screening cutoff): 29 s on 16 vCPUs (Intel Xeon).", "Our DFT code, DD-RSH-CAM single point (16 atoms, 36 k-points): 53 s on 16 vCPUs (Intel Xeon).", "Our DFT code, DD-RSH-CAM's screened stand-in single point with band energies (16 atoms, 36 k-points, bands at 2 k-points): 83 s on 16 vCPUs (Intel Xeon).", "Our DFT code, r²SCAN single point (16 atoms, 36 k-points): 7 s on 4 vCPUs (AMD EPYC).", "Our DFT code, HSE06 single point with band energies (16 atoms, 36 k-points, bands at 2 k-points): 45 s on 16 vCPUs (AMD EPYC).", "Our DFT code, r²SCAN single point with band energies (16 atoms, 98 k-points, bands at 4 k-points): 12 s on 4 vCPUs (AMD EPYC).", "Our DFT code, r²SCAN DFPT Γ-point phonons, permittivity and Born charges with their ground state (16 atoms, 36 k-points, further k-points of its own for the field's response): 26 s on 16 vCPUs (AMD EPYC).", "pydefect, finite-size charge corrections, 14 runs: 2 to 4 s each on 4 vCPUs, summing to 38 s.", "Its runs, timed or not, include those on the perfect crystal, and the semilocal search for the defect's structures."]}}